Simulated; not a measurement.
{"formula": "Li2MnO2F", "space_group": "P-1", "property": "orbital make-up of the electronic states", "method": {"name": "r²SCAN+U (U = 1.7 eV on Mn), with Löwdin's projections of the states", "program": "our DFT code", "known_error": "In our tests on eleven compounds of Cr to Ni, VASP's U, which acts on other orbitals than our DFT code's, gave the d states 1 to 9 points more of the valence edge, in one made the lowest empty state another band's, and moved the d states' centre up by up to 0.4 eV and the anion's p down by up to 0.6 in the five where those were compared, while another choice of orbitals often changes a share by 10 to 60% of itself."}, "notes": ["Our DFT code projects the states on free atoms' orbitals, made orthogonal by Löwdin's method, and our own script averages over energy, so counts and shares are approximate.", "A shell's centre is the mean energy of the middle 80% of its filled states, over all its element's atoms, and its marks are the means around their 10% and 90% points. Its count includes its share of the bonds, so a formally empty shell has one too.", "What a shell has below the lowest energy that is counted, as in the 2s bands of N, O and F, is left out, so its count can be short.", "Energies are from the valence-band top, and states are counted down to −12 eV. A shell may have gaps between its marks, so its centre is a mean and needn't be a level. Weight in a distant band can pull a mark far out, and the centre too.", "The U lowers the filled states of the shell that it acts on and raises the empty ones, so these figures depend on its size.", "The shares of the highest filled and the lowest empty state are means over any states that are degenerate with them. Those within 0.3 eV can differ, since a flatter band nearby can outweigh that state.", "The rest of the states lies in shells that aren't named, such as most elements' outer s, or in no orbital, as between the atoms. Most metals' empty p shells aren't projected on, so their neighbours' counts and shares take in part of that weight.", "The remaining notes are on the crystal's structure and ground state.", "The crystal's structure is within 0.1 Å of space group C2/m.", "In our tests on oxides, the gap in r²SCAN with a U missed measured ones by 0.5 eV on average, and was about as often too wide as too narrow.", "r²SCAN+U can choose the wrong magnetic order, or give one to a crystal that really has none."], "caution": "The crystal's structure or ground state is in some doubt; see the notes after the results.", "values": {"filled_shells": {"Mn 3d": {"electrons_per_atom": 5.0, "centre_eV": -3.72, "lower_mark_eV": -6.0, "upper_mark_eV": -1.1}, "O 2p": {"electrons_per_atom": 5.2, "centre_eV": -3.53, "lower_mark_eV": -5.7, "upper_mark_eV": -1.4}, "F 2p": {"electrons_per_atom": 5.8, "centre_eV": -4.56, "lower_mark_eV": -5.7, "upper_mark_eV": -3.8}}, "shares_within_0.3_eV_of_the_valence_band_top_percent": {"O 2p": 53, "Mn 3d": 43, "the rest": 4}, "shares_within_0.3_eV_of_the_conduction_band_bottom_percent": {"Mn 3d": 56, "O 2p": 37, "the rest": 7}, "shares_of_the_highest_filled_state_percent": {"O 2p": 53, "Mn 3d": 43, "the rest": 4}, "shares_of_the_lowest_empty_state_percent": {"Mn 3d": 57, "O 2p": 33, "the rest": 10}}, "structure": {"cell": {"a": 2.817, "b": 3.003, "c": 14.272, "alpha": 85.93, "beta": 89.85, "gamma": 62.27}, "sites": [["Li", "1a", 0, 0, 0], ["Li", "1b", 0, 0, 0.5], ["Li", "2i", 0.3401, 0.3167, 0.1595], ["Mn", "2i", 0.3274, 0.3454, 0.6701], ["O", "2i", 0.0292, 0.9413, 0.2506], ["O", "2i", 0.3163, 0.3674, 0.4091], ["F", "2i", 0.3267, 0.3477, 0.9203]], "relaxed_in": "r²SCAN+U (U = 1.7 eV on Mn)", "starting_structure": "a calculated one from the Materials Project"}, "ground_state": {"method": "r²SCAN+U", "program": "our DFT code", "energy_above_hull_meV_per_atom": 20, "magnetic_order": "antiferromagnetic"}, "notes_on_the_results": {"notes": ["The remaining notes are on the crystal's structure and ground state.", "The electrons with a U may settle in several states, and this is the lowest that a search found in this cell."]}, "run_times": {"this_property": ["Our DFT code, r²SCAN+U single point with density of states (24 atoms, 135 k-points, 836-point k-mesh for the density of states, spin-polarised): 75 s on 16 vCPUs (Intel Xeon)."]}}